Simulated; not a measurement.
{"material": "amorphous Al₆₂Hf₃₈ oxide", "nominal_atomic_percent": {"Al": 23.05, "Hf": 14.13, "O": 62.83}, "how_its_cells_were_made": "The learned potential PET-MAD-S 1.6 cooled 6 melts of about 100 atoms (starting temperature 3900 to 4100 K) at 85 to 91 K/ps, with its pressure corrected to DFT's, to 45% of their starting temperature, and then to 300 K in a few ps. VASP, in r²SCAN+rVV10 without spin, then relaxed each glass's atoms and volume at 0 K. Springs kept the hot anions from pairing. So fast a quench leaves more disorder than a real glass has, and the composition may really crystallise or unmix.", "cell": "Number 3 of 6. One cell's values scatter about the glass's.", "atoms_in_the_cell": {"Al": 22, "Hf": 14, "O": 61}, "structure": {"method": "A learned potential's quench, last relaxed in r²SCAN+rVV10 by our DFT code.", "cubic_cell_side_angstrom": 10.22, "positions_angstrom": {"Al": [[7.53, 1.88, 9.15], [10.13, 7.82, 0.95], [5.26, 7.97, 5.05], [9.82, 0.5, 9.49], [2.6, 7.74, 2.65], [7.91, 9.78, 1.32], [9.86, 4.88, 5.94], [1.5, 4.02, 3.35], [7.42, 6.26, 5.09], [0.04, 6.27, 3.42], [9.95, 3.05, 8.26], [7.23, 3.4, 6.22], [8.27, 3.53, 3.66], [7.63, 8.89, 6.9], [4.39, 1.14, 9.58], [2.75, 3.8, 6.21], [4.7, 3.57, 8.16], [5.03, 9.15, 1.38], [0.37, 8.31, 8.22], [2.19, 1.28, 4.15], [1.86, 10.16, 1.29], [2.13, 1.13, 8.35]], "Hf": [[4.67, 8.47, 8.3], [9.8, 1.37, 6.06], [6.07, 3.21, 1.37], [1.91, 5.78, 8.78], [2.42, 6.73, 5.69], [4.62, 6.04, 0.16], [2.51, 2.88, 0.82], [7.44, 6.49, 1.92], [4.16, 5.49, 3.33], [7.34, 5.57, 8.37], [7.15, 0.7, 3.96], [9.32, 4.14, 0.56], [4.89, 0.85, 6.3], [9.86, 8.98, 4.21]], "O": [[8.54, 5.82, 6.61], [5.81, 9.65, 4.77], [4.11, 7.81, 6.45], [5.51, 4.34, 9.68], [7.93, 5.7, 0.06], [5.94, 6.6, 3.98], [0.87, 8.21, 2.57], [8.11, 0.32, 10.0], [4.96, 9.71, 9.96], [5.9, 6.91, 8.8], [1.8, 2.92, 4.75], [0.65, 7.32, 9.67], [3.56, 7.6, 4.12], [4.52, 2.05, 0.97], [8.88, 8.33, 7.94], [3.58, 0.66, 4.88], [0.72, 3.64, 1.78], [9.86, 6.14, 1.68], [1.91, 1.28, 2.42], [4.12, 2.7, 6.59], [7.77, 2.61, 0.6], [3.39, 7.26, 9.35], [6.18, 4.33, 7.25], [0.85, 0.22, 4.86], [5.81, 1.92, 8.68], [0.18, 2.2, 9.83], [3.38, 4.84, 7.72], [1.81, 5.82, 3.56], [1.14, 2.24, 7.27], [6.79, 7.57, 6.07], [6.69, 2.47, 3.15], [8.06, 4.47, 2.23], [8.72, 10.03, 2.91], [5.62, 5.08, 1.91], [5.76, 7.54, 1.24], [0.28, 4.62, 9.03], [6.7, 1.79, 5.8], [3.43, 6.52, 1.77], [1.3, 5.0, 6.44], [9.18, 3.33, 6.49], [6.34, 10.09, 2.11], [8.38, 8.12, 1.15], [8.57, 9.83, 5.61], [0.78, 10.06, 8.24], [3.61, 5.06, 5.2], [3.64, 0.21, 7.86], [8.54, 7.01, 3.78], [9.91, 4.61, 4.15], [8.89, 1.34, 7.93], [2.82, 4.79, 0.09], [7.33, 4.46, 4.83], [3.22, 3.78, 2.62], [2.5, 0.78, 10.14], [3.31, 2.56, 9.0], [3.27, 9.17, 1.85], [8.25, 3.63, 8.76], [6.14, 9.65, 7.44], [0.27, 9.67, 0.63], [8.91, 2.02, 4.35], [0.5, 7.34, 4.98], [1.6, 7.41, 7.37]]}}, "density": {"method": "The volume that VASP's r²SCAN+rVV10 gave after the learned potential's quench.", "known_error": "It was 4% from the measured density (root mean square) in 45 oxide glasses and dense films.", "g_per_cm3": 6.33}, "thermal_conductivity": {"method": "Calculated by the harmonic theory of Allen and Feldman, in r²SCAN+rVV10 without spin, by our plane-wave PAW DFT code. That relaxed the cell's atoms again at its volume, to 0.003 eV/Å, and found its force constants by perturbation theory, at 500 eV and Γ. They were interpolated to 4×4×4 wavevectors, with the long-ranged forces of the Born charges. A mode's diffusivity sums its couplings to the others by the heat flux, and we gave that sum's delta function a Gaussian's standard deviation of 1.4 meV, which is four spacings of the lower half of the modes. The modes have Bose–Einstein statistics, and the structure is frozen at every temperature. Anharmonicity, the long free paths of sound waves, any electrons' heat and a film's interfaces are left out.", "known_error": "It usually reads low, and it failed its check on films. For about 55 bulk oxide glasses at room temperature, it gave a median 0.8 of the measured value, and 0.65 to 1.1 for eight in ten. About a quarter of those were measured as diffusivities, which we multiplied by our own heat capacities. For 19 oxide and nitride films the median was 0.8 too, but that range was 0.5 to 1.6, and it predicted the changes between one laboratory's films no better than assuming none. In–Zn and In–Ga–Zn oxides read 0.45 to 0.75, and no oxide of Hf or Zr could be checked. Other temperatures are nearly unchecked, and the cold values can be much lower still, as Si₃N₄'s was at 100 K.", "at_300_k_w_per_m_k": 1.0, "along_x_y_and_z_at_300_k_w_per_m_k": [1.04, 0.988, 0.974], "by_temperature_w_per_m_k": {"100 K": 0.386, "150 K": 0.599, "200 K": 0.772, "250 K": 0.903, "300 K": 1.0, "400 K": 1.12, "500 K": 1.2, "600 K": 1.24}}, "dielectric_response": {"method": "Perturbation theory in r²SCAN+rVV10 by our DFT code, on a shifted 2×2×2 mesh, with the ions' part from the harmonic modes at Γ. One soft mode can dominate that part in a cell.", "known_error": "These weren't themselves checked against measurements. In 356 oxide cells both constants were a median 2% above those of a method in VASP, whose static constant erred by about 25% against measured oxides. That one was 1.6 to 1.8 times too high for five of nine films with much La or Zr, and only 0.4 to 0.6 of the four highest measured constants, those of Nb₂O₅, SrTa₂O₆, LaLuO₃ and a bismuth borate.", "electronic_dielectric_constant": 3.59, "static_dielectric_constant": 14.8, "mean_born_charges_e": {"Al": 2.94, "Hf": 4.76, "O": -2.15}}, "run_times": ["r²SCAN+rVV10 relaxation, perturbation theory with a field and Allen–Feldman sums in our DFT code (97 atoms): 458 s on 16 vCPUs (AMD EPYC)."]}